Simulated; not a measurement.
{"formula": "Ag4Au2In", "space_group": "C2/m", "property": "Mössbauer parameters", "of": {"nucleus": "197Au"}, "method": {"name": "r²SCAN", "program": "dft", "known_error": "Those of linear gold(I) were 11 to 38% too small, and those of square-planar gold(III) up to 1.9 mm/s off, most of all where the measured one is near zero."}, "notes": ["Spin–orbit coupling is left out, which can move the gradients at and beside Au and In. In our tests it moved some heavy elements' by next to nothing, and Bi's in Bi₂Se₃ by over half."], "structure": {"cell": {"a": 6.624, "b": 8.952, "c": 4.6, "beta": 93.27}, "sites": [["Ag", "8j", 0.1341, 0.2817, 0.7513], ["Au", "4i", 0.3331, 0, 0.6923], ["In", "2a", 0, 0, 0]], "relaxed_in": "r²SCAN", "starting_structure": "a calculated one from the Alexandria database"}, "values": {"sites": {"Au": {"isomer_shift_mm_per_s": null, "quadrupole_splitting_mm_per_s": 2.06, "Vzz_1e21_V_per_m2": 19.4, "asymmetry": 0.11, "Vzz_axis": "at 87° to its shortest bond (to In)"}}}, "ground_state": {"method": "r²SCAN", "program": "dft", "energy_above_hull_meV_per_atom": 97, "magnetic_order": "none"}, "notes_on_the_results": {"notes": ["The parameters are for atoms at rest. Velocities are for the γ ray of 77.3 keV. The splitting has the sign of eQVzz, for the ground level's tabulated quadrupole moment Q of +547 mb (Stone, IAEA, INDC(NDS)-0833, 2021).", "At Au the isomer shift comes out as +2.10 mm/s.", "By Löwdin's projections in the DFT code, Au's d orbitals hold 9.77 electrons, and dxy + dx²−y² − (dxz + dyz)/2 − dz² is −0.06, with z along the axis of Vzz. These counts move charge from anions to cations, so they compare only between sites with like neighbours, and to about 0.03 electron. A positive imbalance makes Vzz more positive, but uneven p orbitals, which aren't counted, often outweigh it.", "The isomer shift is against a source in Pt, from the density at the nucleus by a straight line that is fitted to the measured shifts of 12 sites. It misses those by nearly a fifth of their range, so the shift isn't given as a value."]}, "run_times": {"this_property": ["r²SCAN single point with electric field gradients (7 atoms, 2,808 k-points): 39 s on 16 vCPUs (Intel Xeon).", "r²SCAN single point with electric field gradients on a coarser k-mesh as a check (7 atoms, 1,400 k-points): 96 s on 4 vCPUs (Intel Xeon).", "r²SCAN single point (7 atoms, 648 k-points): 53 s on 4 vCPUs (AMD EPYC).", "Together these used 20 vCPU-minutes."]}}